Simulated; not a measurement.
{"formula": "ZrSnF6", "space_group": "P2/c", "property": "point defect", "of": {"defect": "Sn vacancy"}, "method": {"name": "r²SCAN+rVV10 supercell at one k-point, searched from several starting structures in PBEsol, corrected for its size, and set against HSE06's band edges", "program": "VASP 6.6.1, with our DFT code for the band edges and the permittivity, and pydefect 0.10.1 for the correction"}, "notes": ["Charges from +2 to −2 were calculated, in a supercell of 96 atoms whose images lie 10.3 Å apart. There, at one mean-value k-point, away from Γ, VASP relaxed 25 defect structures with PBEsol, and then, with r²SCAN+rVV10, the best at each charge that the defect held. A relaxation stops, often at its first step in the second functional, once it is predicted to gain under 4 meV more in the first or 8 meV in the second, and that gain is counted. One that runs out of steps may have up to 50 meV left. The size correction (after Kumagai and Oba) uses a static permittivity of 10 to 26 by axis.", "Only the nearest neighbours are listed, so longer bonds may be left out.", "The remaining notes are on the crystal's structure and ground state.", "The gap of a halide in r²SCAN+rVV10 is typically 25 to 35% too narrow, by our tests."], "caution": "Some of these results are doubtful; see the notes after them.", "values": {"stable_charges": null, "transition_levels": null, "formation_energy_with_fermi_level_at_valence_band_top_eV": null, "formation_energy_with_fermi_level_in_mid_gap_eV": null}, "structure": {"cell": {"a": 6.614, "b": 5.128, "c": 7.319, "beta": 120.01}, "sites": [["Zr", "2e", 0, 0.02, 0.25], ["Sn", "2f", 0.5, 0.5294, 0.25], ["F", "4g", 0.1074, 0.1955, 0.0262], ["F", "4g", 0.2351, 0.3075, 0.4157], ["F", "4g", 0.3083, 0.1689, 0.8099]], "relaxed_in": "r²SCAN+rVV10", "starting_structure": "a measured one from the Crystallography Open Database"}, "ground_state": {"method": "r²SCAN+rVV10", "program": "our DFT code", "energy_above_hull_meV_per_atom": 0, "magnetic_order": "none"}, "notes_on_the_results": {"notes": ["The band edges are HSE06's, by our DFT code, 5.0 eV apart. Aligned by the mean electrostatic potential, HSE06's valence-band top lies 0.45 eV below r²SCAN+rVV10's, and its conduction-band bottom 0.35 eV above r²SCAN+rVV10's, whose gap is 4.23 eV with the supercell's settings. These values leave out spin–orbit coupling, which narrows the ground state's gap by 0.04 eV. Unless it is said below, a deep level stays put while those edges move, so its depth changes by that edge's shift.", "The defect's levels aren't settled, since at a charge of +2 the whole cell rearranged.", "The study goes on without counting those runs of the defect, so none of the numbers below is settled. As the Fermi level rises through the gap, the defect's charge goes from +2 to 0, then −2. (+2/0) lies 0.76 eV above the valence-band top and 4.27 eV below the conduction-band bottom. It takes more than one electron at once, but there the charge +1 lies 0.07 eV higher, so near that a negative U isn't shown. (0/−2) lies 1.39 eV above the valence-band top and 3.64 eV below the conduction-band bottom. It takes more than one electron at once (negative U), and there the charge −1 lies 0.47 eV higher.", "At a charge of −2, its 4 nearest F (at first 2.18 to 2.34 Å away) move about 0.1 Å outwards. At a charge of 0, one F atom nearby moves 1.8 Å, and then has 1 Sn at 1.90 Å. At a charge of +2, one F atom nearby moves 1.4 Å, and then has 1 Sn at 1.92 Å, while one other F atom moves 1.3 Å.", "Formation energy, not settled: 0.79 eV with the Fermi level in mid-gap (1.51 eV at the valence-band top and −4.24 eV at the conduction-band bottom), under the conditions of growth that favour the defect most, with a chemical potential, counted from the element at 0 K, of −0.69 eV for Sn, in equilibrium with solid ZrF₄ from the Materials Project and solid Sn₃F₈ from the Materials Project. Under the conditions that favour it least, it costs 0.69 eV more. Where the energy is below zero, the defect would form until it had moved the Fermi level.", "At a charge of 0 the defect can capture an electron from the conduction-band bottom, which frees 3.16 eV. Its luminescence isn't settled, since its levels aren't, so these numbers are only for information. The atoms then rearrange, by 15.5 amu^½ Å in mass-weighted distance, and give 2.90 eV to phonons, so the emission peaks at 0.26 eV. Of that relaxation, 0.41 eV is the correction for the cell's size, mostly for the ions' polarisation beyond it. The motion and its forces are only those within the cell. An atom moves by 1.5 Å or more, so that distance is too long if a like site lies nearer. By the forces that set off that motion, the phonons' mean energy is 35 meV, and so the Huang–Rhys factor is 82. That makes the band 0.76 eV wide at half its height in the cold, and 0.98 eV at 300 K. The two states' parabolas cross 0.01 eV up, which is the classical barrier to capture without light. Any error in HSE06's gap passes into these energies. This capture is at the level (0/−1), 1.87 eV above the valence-band top and 3.16 eV below the conduction-band bottom. That isn't among the levels above, since the state at a charge of −1 misses being stable by 0.47 eV where it comes nearest. In that state, with one unpaired electron and 57% of the atoms' spin on one Sn, its 4 nearest F (at first 2.18 to 2.34 Å away) move about 0.05 Å outwards.", "At a charge of +2, +1 and 0 at least one starting structure didn't settle, or rearranged the whole cell, and is left out. At a charge of 0 or above, the vacancy's holes can bond the anions around it in many ways. So further starting structures brought those anions together, or moved one towards the empty site. The most promising new structures, if any, were also relaxed in r²SCAN+rVV10, and count where it finds them clearly lower. A still lower one isn't ruled out.", "These further numbers aren't settled. Another state at a charge of +2 isn't counted, since the whole cell rearranged. If it is counted, then by r²SCAN+rVV10's own states, at +2, +1, 0, −1 and −2, (+2/0) lies 1.13 eV above the valence-band top.", "The remaining notes are on the crystal's structure and ground state.", "Only estimates put some other structures of this formula higher, so one may still be lower. They rest partly on a stored DFT result in our DFT code's r²SCAN, shifted by a fit to the scale of our DFT code's r²SCAN+rVV10, and partly on a structure that a learned potential relaxed, and DFT didn't."], "on_the_method": {"known_error": "This sort of defect wasn't checked systematically, but donors' levels deeper than 0.1 eV were 0.4 eV from measured ones on average, and anion vacancies' 0.6 eV; formation energies were 0.5 eV off for Schottky and Frenkel pairs, nearly all in halides, and a like calculation of neutral oxygen vacancies was 0.8 eV off."}}, "run_times": {"this_property": ["Our DFT code, r²SCAN single point (16 atoms, 48 k-points): 8 s on 4 vCPUs (AMD EPYC).", "Our DFT code, r²SCAN single point (16 atoms, 180 k-points): 6 s on 16 vCPUs (AMD EPYC).", "Our DFT code, r²SCAN single point with band energies (16 atoms, 48 k-points, bands at 103 k-points): 12 s on 16 vCPUs (Intel Xeon).", "Our DFT code, r²SCAN single point with band energies, 2 runs (16 atoms, 48 k-points): 11 s (bands at 18 k-points) and 12 s (bands at 33 k-points) on 4 vCPUs (AMD EPYC).", "Our DFT code, HSE06 single point with band energies (16 atoms, 30 k-points, bands at 2 k-points): 53 s on 16 vCPUs (AMD EPYC).", "Our DFT code, r²SCAN single point with band energies (16 atoms, 96 k-points, bands at 4 k-points): 9 s on 4 vCPUs (AMD EPYC).", "Our DFT code, r²SCAN DFPT Γ-point phonons, permittivity and Born charges with their ground state (16 atoms, 48 k-points, further k-points of its own for the field's response): 30 s on 16 vCPUs (AMD EPYC).", "pydefect, finite-size charge corrections, 26 runs: 2 to 4 s each on 4 vCPUs, summing to 62 s.", "Its runs, timed or not, include those on the perfect crystal, and any on an element, but not those behind its hull of competing phases."]}}